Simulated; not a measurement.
{"formula": "AlGeF5", "space_group": "Immm", "property": "spin–orbit splittings at the band edges", "method": {"name": "r²SCAN with spin–orbit coupling", "program": "dft", "known_error": "In our tests on 11 semiconductors with no atom heavier than tellurium, r²SCAN's split-off energies were typically 5% under the measured ones (in Carrier and Wei, arXiv:cond-mat/0403409), while its gaps are usually too narrow, and its spin splittings have had only one test against measurement (Sakano et al., arXiv:1205.3005)."}, "notes": ["The bands, and so the gap, were made self-consistent with spin–orbit coupling, with no atom moved.", "The crystal has an inversion, which with time reversal keeps every level twofold, so no band's spins are split.", "Coordinates of k are in the reciprocal axes of the conventional cell.", "The remaining notes are on the crystal's structure and ground state.", "The gap of a halide in r²SCAN is typically 25 to 35% too narrow, by our tests."], "structure": {"cell": {"a": 3.664, "b": 6.493, "c": 7.826}, "sites": [["Al", "2a", 0, 0, 0], ["Ge", "2c", 0.5, 0.5, 0], ["F", "2b", 0, 0.5, 0.5], ["F", "4g", 0, 0.2807, 0], ["F", "4i", 0, 0, 0.2274]], "relaxed_in": "r²SCAN", "starting_structure": "a calculated one from the Alexandria database"}, "values": {"r²SCAN_gap_without_the_coupling_eV": 4.18, "r²SCAN_gap_with_the_coupling_eV": 4.17, "valence_top_at": "near k = (0.5, 0.49, 0.04)", "conduction_bottom_at": "zone-boundary point k = (0, 0.5, 0.5)", "valence_spin_splitting_meV": 0, "valence_spin_splitting_coefficient_α_eV_Å": 0, "conduction_spin_splitting_meV": 0, "conduction_spin_splitting_coefficient_α_eV_Å": 0}, "ground_state": {"method": "r²SCAN", "program": "dft", "energy_above_hull_meV_per_atom": 133, "magnetic_order": "none"}, "notes_on_the_results": {"notes": ["Without the coupling, neither edge is a threefold level that lies clear of the other bands, so no split-off energy is given."]}, "run_times": {"this_property": ["r²SCAN+SOC single point with band energies (7 atoms, 135 k-points, with a search for the band edges over many further k-points): 9 s on 16 vCPUs (AMD EPYC)."]}}